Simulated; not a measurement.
{"material": "amorphous SiO₂/largely crystalline HfO₂ with an oxide layer of Li, at 10.9×10¹⁴ cations/cm²", "family": "thinner and thicker dipole layers between amorphous silica and largely crystalline hafnia", "design": {"dopant": "Li", "codopant": null, "share": 50, "cations": 12}, "added_cations_1e14_per_cm2": {"Li": 10.88}, "method": "Learned potentials made this structure. NEP89 quenched the two films, and PET-MAD relaxed them, and then, with every mass set to 25 u, melted the middle of the stack at 5000 K, held it at 3200 K for 4.5 ps, cooled it to 1400 K in 9 ps and then to 100 K, and relaxed it. r²SCAN at 500 eV (PAW, Γ point, dipole correction) then relaxed it for up to 12 steps, towards 0.12 eV/Å. Atoms tagged 0 stayed where the potentials put them, and those tagged 2 moved as one body. The undoped stacks' and crystalline oxides' values were calculated beforehand in the DFT code, with the same PAW files. A threshold shift is the vacuum step of a blank, which is the same stack with a layer of HfO₂, less this stack's. The blank's layer has as many cations as this one. What HSE06 adds to the blank is taken from a blank with eight. No cell was tested for whether bonds still join the silica to the hafnia.", "check_against_measurements": "At this dose the method failed its check. With La, Al and Y, mean shifts from the blank were 0.37 V off, where predicting no shift gives 0.29, though the three came out in the measured order. From the stack with no layer, which wasn't the check's zero, they were 0.20 V off. The measured values were interpolated or scaled from other doses, and the other elements and quantities are unchecked at this one. No measured shift was compared for Li.", "limits": "There is no silicon channel, gate metal or fixed charge, and the layer was put at the interface by hand. The potentials have no explicit long-range electrostatics. PET-MAD's energies favour large dipoles more than r²SCAN's do, so it probably exaggerates differences between layers. The slab's free faces can set its gap. The melt's height is fixed by an assumed volume for each oxide, which the added thickness mostly repeats.", "note": "This is one small glass. Its step scatters from glass to glass by 0.6 to 1.2 V, depending on the layer, so only the mean of many is a prediction. A state's shares are as the DFT code divides it among the atoms, and another division would give other shares.", "zero_of_the_shifts": "The blank only adds HfO₂ to HfO₂, which should shift nothing, yet its vacuum step lies 0.41 ± 0.05 V from that of the stack with no layer, for an unknown cause. So the zero of these shifts is unsure by about that much, and those from the blank were mostly more negative than the measured ones.", "threshold_shift_of_all_cells_V": {"mean": -1.073, "standard_error": 0.085, "cells": 125, "mean_from_the_stack_with_no_layer": -0.671}, "r2SCAN": {"vacuum_step_hafnia_less_silica_eV": 0.905, "slab_gap_eV": 3.558, "highest_filled_state_shares": {"O": 0.94, "Si": 0.0, "Hf": 0.06, "Li": 0.0}, "lowest_empty_state_shares": {"O": 0.66, "Si": 0.27, "Hf": 0.0, "Li": 0.06}, "threshold_shift_V": -1.466, "largest_force_left_eV_per_angstrom": 0.619, "dopants": {"Li": {"effective_coordination_number": 3.26, "oxygen_bond_angstrom": 1.988, "share_of_its_oxygens_on_Si": 0.59, "share_of_its_oxygens_on_Hf": 0.69}}, "Si_O_Si_bridges": 41, "oxygens_on_one_Si": 14, "O_O_bonds": 0}, "structure_from_the_learned_potentials": {"cell_angstrom": [10.5, 10.5, 28.0], "elements": "O O Si Si Si O O O Si O O Si O O Si O Si O Si Si O O O O O Si O Si O O O O Si O Si Si O O Si O O O O Si O O O O O O Si O O Si O O O O O O Si O Si O Si Si O O O Si Si O O O O O O O Hf O O Hf O Hf O Hf Hf O Hf O Hf Hf O O Hf O O O Hf O O O O O O Hf O O Hf O O Hf O O Hf O Hf O Hf O Hf Hf Hf O Hf O Hf O O O Hf O O O O O O O O O Hf O O Hf Li Li Li Li Li O O Li Li Li Li Li O Li O Li O O", "tags": "111000111001100110111010000111100000001000100111101011110011111010111000221111211121221112211211222122211221112111112111122122111212121122111112111111111111111111", "positions_angstrom": [[5.024, 8.47, 10.404], [10.126, 1.576, 9.147], [5.196, 3.764, 12.037], [5.177, 0.056, 6.812], [10.236, 8.836, 7.198], [8.065, 0.122, 8.511], [3.617, 3.582, 12.412], [3.622, 8.511, 14.779], [5.855, 0.802, 12.447], [1.141, 4.42, 7.591], [4.697, 5.555, 5.631], [2.281, 2.598, 12.253], [7.201, 0.224, 13.079], [2.021, 5.082, 5.226], [1.091, 3.98, 6.025], [7.612, 5.41, 14.738], [0.366, 6.064, 14.243], [6.965, 6.523, 6.774], [9.571, 0.13, 9.369], [4.578, 3.981, 9.112], [0.942, 6.329, 9.285], [5.476, 10.496, 8.375], [8.573, 6.683, 9.222], [4.266, 1.364, 6.412], [8.49, 2.088, 6.782], [3.159, 6.142, 5.757], [2.283, 10.496, 5.441], [5.018, 9.936, 9.875], [0.941, 3.497, 12.251], [2.259, 2.066, 10.677], [10.281, 5.803, 12.756], [9.384, 10.019, 6.402], [2.674, 8.983, 5.955], [4.204, 9.258, 6.532], [2.622, 1.268, 6.425], [8.585, 3.684, 6.438], [8.774, 4.814, 7.618], [2.877, 6.382, 7.344], [2.933, 1.408, 9.379], [6.706, 0.15, 6.205], [2.934, 7.616, 5.073], [1.292, 8.655, 6.786], [1.297, 9.167, 12.075], [8.154, 0.487, 6.933], [1.854, 2.555, 5.846], [9.431, 10.234, 10.921], [4.136, 2.431, 8.879], [4.566, 0.127, 13.097], [5.459, 3.953, 10.444], [9.471, 7.399, 7.005], [10.058, 4.337, 12.149], [7.084, 4.106, 5.847], [9.869, 10.341, 17.291], [8.427, 0.009, 14.109], [5.914, 0.472, 10.813], [6.459, 7.476, 13.569], [10.009, 3.853, 5.592], [5.543, 4.683, 7.995], [5.882, 5.074, 12.647], [9.869, 7.669, 11.146], [9.967, 6.443, 10.096], [5.926, 2.418, 12.522], [10.221, 9.132, 11.854], [2.164, 1.002, 7.984], [6.28, 5.946, 13.989], [2.068, 5.464, 8.407], [2.261, 1.548, 13.472], [3.466, 10.472, 9.942], [9.816, 4.83, 10.568], [8.352, 6.4, 7.637], [6.032, 5.204, 6.521], [10.206, 9.215, 8.778], [9.429, 3.277, 21.282], [1.923, 10.138, 20.664], [9.743, 1.703, 19.279], [5.244, 0.044, 15.786], [5.057, 5.607, 15.005], [7.892, 9.546, 15.309], [3.366, 8.538, 21.112], [8.901, 3.303, 16.826], [8.156, 4.564, 19.204], [8.609, 6.751, 18.511], [10.008, 8.622, 22.927], [5.824, 3.589, 19.878], [1.954, 1.543, 22.589], [3.135, 1.501, 20.926], [3.344, 6.602, 15.517], [5.087, 5.627, 20.054], [3.457, 0.142, 14.858], [4.183, 3.32, 21.078], [8.74, 1.359, 21.078], [0.612, 0.127, 19.03], [9.574, 9.655, 13.301], [6.864, 4.694, 21.823], [5.92, 0.023, 20.037], [3.659, 1.935, 16.218], [9.82, 6.972, 21.041], [7.266, 7.684, 22.854], [5.991, 6.558, 21.902], [1.518, 10.043, 15.345], [9.934, 10.113, 20.787], [1.558, 3.494, 20.789], [2.035, 8.589, 22.742], [6.949, 2.015, 20.458], [10.288, 4.784, 15.062], [0.68, 6.864, 22.502], [1.777, 6.753, 20.804], [2.178, 1.467, 19.046], [7.867, 9.542, 17.402], [10.428, 5.684, 18.602], [1.946, 4.969, 22.812], [5.706, 1.738, 16.795], [1.022, 3.109, 17.351], [8.873, 3.536, 12.843], [9.947, 3.602, 18.413], [3.992, 6.719, 17.42], [8.773, 5.181, 21.043], [7.347, 0.94, 17.679], [2.963, 3.264, 17.717], [10.384, 7.558, 14.648], [1.946, 6.768, 18.517], [3.077, 5.114, 21.103], [0.566, 3.326, 22.483], [8.458, 8.696, 19.188], [8.436, 8.481, 21.449], [9.95, 1.361, 22.77], [0.372, 8.698, 16.351], [0.938, 8.695, 18.377], [9.08, 1.381, 14.695], [7.433, 10.274, 21.446], [5.319, 7.327, 18.766], [9.97, 5.152, 22.823], [4.83, 1.519, 19.214], [5.45, 8.329, 20.665], [7.496, 6.805, 20.399], [3.343, 8.091, 19.236], [3.996, 6.705, 22.164], [4.361, 10.462, 21.35], [1.58, 7.063, 16.574], [6.815, 6.562, 17.665], [8.452, 3.557, 14.862], [5.262, 3.612, 17.912], [2.715, 4.923, 19.012], [0.742, 10.211, 22.376], [1.234, 3.965, 15.73], [9.055, 1.434, 16.699], [4.188, 3.735, 15.037], [0.59, 0.709, 14.086], [1.808, 8.313, 13.701], [9.034, 7.782, 16.845], [2.941, 4.531, 16.179], [6.826, 1.265, 9.401], [2.805, 9.05, 11.087], [5.747, 8.995, 14.556], [6.046, 5.034, 16.706], [10.226, 3.353, 9.25], [1.982, 6.176, 14.069], [6.022, 7.658, 11.737], [6.554, 2.863, 15.422], [8.4, 7.514, 14.892], [5.992, 9.282, 18.362], [3.185, 4.786, 9.339]]}, "structure_after_r2SCAN": {"cell_angstrom": [10.5, 10.5, 28.0], "elements": "O O Si Si Si O O O Si O O Si O O Si O Si O Si Si O O O O O Si O Si O O O O Si O Si Si O O Si O O O O Si O O O O O O Si O O Si O O O O O O Si O Si O Si Si O O O Si Si O O O O O O O Hf O O Hf O Hf O Hf Hf O Hf O Hf Hf O O Hf O O O Hf O O O O O O Hf O O Hf O O Hf O O Hf O Hf O Hf O Hf Hf Hf O Hf O Hf O O O Hf O O O O O O O O O Hf O O Hf Li Li Li Li Li O O Li Li Li Li Li O Li O Li O O", "tags": "111000111001100110111010000111100000001000100111101011110011111010111000221111211121221112211211222122211221112111112111122122111212121122111112111111111111111111", "positions_angstrom": [[5.331, 8.371, 10.229], [10.133, 1.54, 9.18], [5.142, 3.69, 12.033], [5.177, 0.056, 6.812], [10.236, 8.836, 7.198], [8.065, 0.122, 8.511], [3.541, 3.585, 12.305], [3.603, 8.375, 14.847], [5.692, 0.689, 12.45], [1.141, 4.42, 7.591], [4.697, 5.555, 5.631], [2.218, 2.605, 12.206], [6.94, 0.04, 13.188], [2.021, 5.082, 5.226], [1.091, 3.98, 6.025], [7.639, 5.303, 14.704], [0.374, 5.928, 14.242], [6.965, 6.523, 6.774], [9.549, 0.106, 9.376], [4.585, 3.958, 9.113], [0.934, 6.299, 9.277], [5.476, 10.496, 8.375], [8.576, 6.7, 9.216], [4.266, 1.364, 6.412], [8.49, 2.088, 6.782], [3.159, 6.142, 5.757], [2.283, 10.496, 5.441], [5.054, 9.839, 9.844], [0.875, 3.476, 12.104], [2.26, 1.92, 10.678], [10.218, 5.744, 12.766], [9.384, 10.019, 6.402], [2.674, 8.983, 5.955], [4.204, 9.258, 6.532], [2.622, 1.268, 6.425], [8.585, 3.684, 6.438], [8.774, 4.814, 7.618], [2.877, 6.382, 7.344], [2.98, 1.334, 9.365], [6.706, 0.15, 6.205], [2.934, 7.616, 5.073], [1.292, 8.655, 6.786], [1.108, 9.386, 12.255], [8.154, 0.487, 6.933], [1.854, 2.555, 5.846], [9.319, 10.195, 10.912], [4.134, 2.408, 8.876], [4.324, 0.03, 12.98], [5.464, 3.891, 10.447], [9.471, 7.399, 7.005], [9.968, 4.298, 12.133], [7.084, 4.106, 5.847], [9.958, 10.196, 17.274], [8.246, -0.163, 14.122], [5.862, 0.426, 10.825], [6.465, 7.371, 13.546], [10.009, 3.853, 5.592], [5.543, 4.683, 7.995], [5.862, 4.952, 12.679], [9.948, 7.649, 11.14], [9.964, 6.421, 10.089], [5.773, 2.306, 12.569], [10.096, 9.11, 11.872], [2.164, 1.002, 7.984], [6.294, 5.852, 13.992], [2.068, 5.464, 8.407], [2.187, 1.49, 13.36], [3.488, 10.384, 9.932], [9.74, 4.826, 10.556], [8.352, 6.4, 7.637], [6.032, 5.204, 6.521], [10.206, 9.215, 8.778], [9.565, 3.133, 21.275], [2.059, 9.994, 20.656], [9.828, 1.522, 19.265], [5.262, -0.076, 15.73], [5.098, 5.53, 15.04], [7.818, 9.35, 15.339], [3.502, 8.394, 21.104], [8.926, 3.138, 16.764], [8.044, 4.265, 19.269], [8.64, 6.612, 18.494], [10.144, 8.477, 22.919], [6.054, 3.52, 19.88], [2.09, 1.399, 22.581], [3.271, 1.357, 20.918], [3.34, 6.44, 15.514], [5.203, 5.519, 20.047], [3.44, 0.034, 14.928], [4.319, 3.176, 21.07], [8.877, 1.214, 21.07], [0.73, -0.017, 19.036], [9.285, 9.423, 13.257], [7.001, 4.55, 21.815], [6.049, -0.153, 20.037], [3.616, 1.734, 16.278], [9.956, 6.827, 21.033], [7.403, 7.54, 22.846], [6.127, 6.414, 21.894], [1.512, 9.922, 15.33], [10.07, 9.968, 20.779], [1.695, 3.349, 20.781], [2.171, 8.445, 22.734], [7.022, 1.819, 20.446], [10.304, 4.62, 15.017], [0.816, 6.72, 22.494], [1.913, 6.609, 20.796], [2.27, 1.339, 19.038], [7.971, 9.424, 17.408], [10.304, 5.427, 18.776], [2.082, 4.824, 22.804], [5.684, 1.537, 16.902], [1.038, 3.046, 17.404], [8.812, 3.444, 12.805], [9.904, 3.402, 18.401], [4.014, 6.604, 17.422], [8.91, 5.037, 21.035], [7.439, 0.814, 17.592], [2.989, 3.154, 17.752], [10.45, 7.452, 14.64], [2.094, 6.672, 18.537], [3.214, 4.97, 21.095], [0.702, 3.182, 22.475], [8.568, 8.557, 19.186], [8.572, 8.337, 21.441], [10.086, 1.217, 22.762], [0.442, 8.536, 16.373], [1.062, 8.566, 18.368], [8.892, 1.23, 14.629], [7.57, 10.13, 21.438], [5.399, 7.187, 18.742], [10.106, 5.008, 22.816], [4.944, 1.184, 19.049], [5.587, 8.185, 20.657], [7.626, 6.647, 20.381], [3.466, 8.006, 19.22], [4.132, 6.56, 22.156], [4.498, 10.318, 21.342], [1.57, 6.825, 16.612], [6.863, 6.352, 17.655], [8.373, 3.412, 14.852], [5.266, 3.449, 17.984], [2.79, 4.823, 19.01], [0.878, 10.067, 22.368], [1.27, 3.803, 15.722], [9.136, 1.265, 16.579], [4.448, 3.613, 15.159], [0.643, 0.349, 13.831], [1.782, 8.153, 13.636], [9.108, 7.644, 16.845], [3.013, 4.359, 16.162], [6.854, 1.245, 9.496], [2.664, 10.293, 11.817], [5.778, 8.837, 14.643], [6.096, 4.814, 16.727], [10.307, 3.293, 9.378], [1.989, 6.024, 14.045], [6.074, 7.601, 11.7], [6.455, 2.833, 15.52], [8.442, 7.417, 14.845], [6.121, 9.104, 18.325], [3.186, 4.761, 9.32]]}, "run_times": ["melt and quench of 2 cells with the learned potential PET-MAD, 64 runs (162 atoms): 2,382 to 5,534 s each on 4 vCPUs (AMD EPYC, Intel Xeon).", "r²SCAN relaxation, 125 runs (162 atoms): 84 to 815 s each on 16 vCPUs (AMD EPYC, Intel Xeon).", "HSE06 single point, 4 runs (162 atoms): 413 to 590 s each on 16 vCPUs (AMD EPYC)."]}